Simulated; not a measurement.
{"formula": "Hf4CoN2", "space_group": "Cmcm", "property": "altermagnetism and spin splitting", "method": {"name": "r²SCAN", "program": "dft", "known_error": "Its classing of a given order agreed with a second analysis for all 137 antiferromagnets in our tests, so it is as sure as the calculated order and structure."}, "notes": ["The values leave out spin–orbit coupling.", "The remaining notes are on the crystal's structure and ground state.", "r²SCAN can give a metal moments that are too large, or that the real one lacks, and can choose the wrong order."], "caution": "The crystal's structure or ground state is in some doubt; see the notes after the results.", "structure": {"cell": {"a": 3.227, "b": 10.876, "c": 11.48}, "sites": [["Hf", "4a", 0, 0, 0], ["Hf", "4c", 0, 0.4325, 0.25], ["Hf", "8f", 0, 0.2693, 0.6128], ["Co", "4c", 0, 0.1117, 0.25], ["N", "8f", 0, 0.3658, 0.0586]], "relaxed_in": "r²SCAN", "starting_structure": "a calculated one from the Alexandria database"}, "values": {"is_altermagnet": false, "largest_spin_moment_within_a_sphere_μB": 0.79}, "ground_state": {"method": "r²SCAN", "program": "dft", "energy_above_hull_meV_per_atom": 0, "magnetic_order": "antiferromagnetic", "kind_of_order_is_decided_in_this_method": false}, "notes_on_the_results": {"notes": ["In the calculated order, spins are parallel out to 3.23 Å, and opposed in all of the Co–Co pairs at 5.67 Å and in none at 6.23 Å. The real crystal's pattern can be another.", "It isn't an altermagnet, since a translation takes one spin's atoms to the other's, which makes the two spins' bands the same at every k-point. None of the orders that were searched is one.", "The remaining notes are on the crystal's structure and ground state.", "The magnetic order is undecided, since the lowest states are too close to rank with confidence."]}}